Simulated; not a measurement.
{"formula": "MgRhGe2", "space_group": "Cmcm", "property": "optical response and colour of a metal", "method": {"name": "r²SCAN", "program": "dft", "known_error": "In our tests on 21 metals, its reflectance near 633 nm missed the measured one by 4 percentage points in the median, but by 19 to 28 in copper, TiN and AuAl₂, and in an earlier test by 38 in VN."}, "notes": ["The spectrum is that of independent particles, without local fields or spin–orbit coupling. The free electrons' damping isn't calculated, but taken as 0.1 eV. The transitions between bands are smeared by 0.1 eV, and their lifetimes, which would smooth peaks and dips, are left out.", "A reflectance is a flat surface's at normal incidence, and the colour is that of its mirror reflection in daylight. They and ε are means over polarisations. The film is free-standing and has that mean ε, and the sunlight is AM1.5G. The sphere is far smaller than the wavelength, and a value for a range is a mean over photon energy.", "The lowest plasmon is taken as the first energy at which ε₁ rises through zero with an ε₂ under 2, or under 5 if that zero is sharp. The strongest peak of energy loss can lie far higher. Over 8 eV ε₁ often grazes zero, so the plasmon can be many eV wide, and another zero could have counted. Its energy hasn't been tested against measurement."], "values": {"unscreened_plasma_energy_of_free_electrons_eV": 4.32, "least_unscreened_plasma_energy_over_polarisations_eV": 3.74, "polarisation_of_plasmon_and_onset": "along c", "lowest_plasmon_eV": 17.85, "interband_onset_eV": null, "reflectance_percent": {"450 nm": 50, "550 nm": 52, "633 nm": 54, "650 nm": 54}, "permittivity_at_633_nm": {"ε1": 2.2, "ε2": 22}, "interband_ε2": {"0.5 eV": 47, "0.75 eV": 33, "1 eV": 22, "1.25 eV": 23, "1.5 eV": 27, "2 eV": 21, "3 eV": 15, "5 eV": 10}, "colour_CIELAB": {"L*": 78, "a*": 0, "b*": 3, "C*": 3}, "sunlight_absorbed_by_an_opaque_piece_percent": 44, "daylight_through_a_10_nm_film_percent": 22, "width_of_hyperbolic_range_eV": 0.0, "absorption_of_a_small_sphere_in_water_um2_per_um3": {"400 to 700 nm": 14, "700 to 1350 nm": 5.1}, "mean_interband_ε2_from_800_to_2500_nm": 29}, "structure": {"cell": {"a": 3.789, "b": 9.224, "c": 7.572}, "sites": [["Mg", "4c", 0, 0.0702, 0.25], ["Rh", "4c", 0, 0.7861, 0.25], ["Ge", "8f", 0, 0.3582, 0.0415]], "relaxed_in": "r²SCAN", "starting_structure": "a calculated one from the Alexandria database"}, "ground_state": {"method": "r²SCAN", "program": "dft", "energy_above_hull_meV_per_atom": 43, "magnetic_order": "none"}, "notes_on_the_results": {"notes": ["The free electrons' plasma energy is 4.32 eV (4.4 along a, 3.7 along b and 4.8 along c). The plasmon is given for light polarised along c, where the crystal conducts best. That polarisation's ε₁ first rises through zero at 1.82 eV, but with an ε₂ of 19 that is too damped to count as a plasmon. The lowest zero that is sharp, or has little loss, is the plasmon at 17.85 eV.", "For light polarised along c, the ε₂ of the transitions between bands is already over 1 at 0.3 eV, the lowest energy that is looked at, so no onset is given. A clear window, in which it stays under 1 just above the plasmon, is looked for only where the plasmon lies under 5 eV.", "At 633 nm, by axis, ε is −0.18 + 22i along a, 6.6 + 25i along b and 0.28 + 18i along c. Depending on the polarisation, it reflects 55% along a, 54% along b and 52% along c, a contrast of 3 points.", "The absorption of a small sphere of it in water has no strong, clear peak between 0.5 and 5 eV, but rises to 51 μm² per μm³ by 5 eV. The sphere's plasmon needs ε₁ near −3.5 and a small ε₂.", "From 3.04 eV to 5.08 eV, ε₁ is negative for one polarisation and positive for another, and that is the widest of several such stretches. But to count as hyperbolic it has to be larger in size than ε₂ in both, and no such range is 0.05 eV wide. Within that stretch it comes nearest at 4.52 eV, where ε is −1.7 + 10i along a, −3.2 + 11i along b and 1.8 + 12i along c."]}, "run_times": {"this_property": ["r²SCAN single point with independent-particle optics (8 atoms, 480 k-points, 240-point k-mesh for the optics, 106 bands, k·p interpolation between the k-points): 76 s on 4 vCPUs (AMD EPYC)."]}}